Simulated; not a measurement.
{"formula": "Bi2I4O13", "space_group": "P2_12_12_1", "property": "the band gap in LAK, TASK, mTASK or HLE17, semilocal stand-ins for a hybrid", "method": {"name": "a meta-GGA made for gaps, starting from the crystal as relaxed in r²SCAN", "program": "VASP 6.6.1", "settings": {"functional": "mTASK"}, "run_in": "mTASK", "in_general": "Each meta-GGA is self-consistent on the ground state's structure and magnetic order, without spin–orbit coupling. Against measured gaps, our mean signed errors for s–p semiconductors and for insulators over 4.5 eV were: TASK +0.1 and −0.5 eV, mTASK +0.4 and +0.5, LAK −0.2 and −2.4, HLE17 −0.3 and −1.7, and r²SCAN −0.6 and −2.5. All were low for oxides with empty d shells, and TASK averaged −0.7 in oxides and fluorides. VASP gives the levels, and our own scripts find the band edges. Any check in GPAW calls Libxc through a wrapper of our own for LAK and HLE17, and makes some of its PAW files afresh.", "caveats": ["With Tl, Pb or Bi, mTASK's gaps lay 1.0 eV over the measured ones on average in our six tests, partly for want of spin–orbit coupling."]}, "notes": ["With Tl, Pb or Bi, mTASK's gaps lay 1.0 eV over the measured ones on average in our six tests, partly for want of spin–orbit coupling."], "structure": {"cell": {"a": 5.763, "b": 12.386, "c": 16.952}, "sites": [["Bi", "4a", 0.2115, 0.1535, 0.174], ["Bi", "4a", 0.2317, 0.5127, 0.2031], ["I", "4a", 0.0607, 0.1409, 0.9694], ["I", "4a", 0.1172, 0.5485, 0.9272], ["I", "4a", 0.1839, 0.8286, 0.2368], ["I", "4a", 0.2377, 0.8334, 0.9099], ["O", "4a", 0.0257, 0.0695, 0.3968], ["O", "4a", 0.0384, 0.5076, 0.5588], ["O", "4a", 0.0408, 0.6324, 0.4263], ["O", "4a", 0.0619, 0.1673, 0.5574], ["O", "4a", 0.0787, 0.5358, 0.8203], ["O", "4a", 0.094, 0.9446, 0.5509], ["O", "4a", 0.087, 0.3307, 0.2028], ["O", "4a", 0.0902, 0.8465, 0.8145], ["O", "4a", 0.1012, 0.2897, 0.39], ["O", "4a", 0.0908, 0.9829, 0.2239], ["O", "4a", 0.1068, 0.1528, 0.8147], ["O", "4a", 0.1322, 0.6671, 0.2633], ["O", "4a", 0.1923, 0.717, 0.5606]], "relaxed_in": "r²SCAN", "starting_structure": "a measured one from the Crystallography Open Database"}, "values": {"band_gap_in_mTASK_in_eV": 4.4, "excess_of_the_least_direct_gap_over_the_band_gap_in_mTASK_in_eV": 0}, "notes_on_the_results": {"notes": ["Band gap in mTASK, by VASP, on the structure that r²SCAN gave: 4.40 eV, direct, at Γ.", "Band gap in r²SCAN itself, by our DFT code in the ground state: 3.62 eV, direct, at Γ."]}, "run_times": {"this_calculation": ["VASP, mTASK ground state and band-edge search (76 atoms, 8 k-points): 2.0 h on 16 vCPUs (AMD EPYC)."]}}